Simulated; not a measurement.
{"property": "charge levels of a point defect", "host": "Hf₀.₅Zr₀.₅O₂ in hafnia's polar orthorhombic form, with Hf and Zr in alternate (001) planes", "formula": "HfZrO4", "space_group": "Pc", "defect": "Y on a site of Zr", "symbol": "Y_Zr", "method": "The defects' values and the gaps are calculated by DFT, and not measured. The main ones are the hybrid HSE06's, with PBE0's and r²SCAN's beside them where those were obtained. The program is the DFT code, a plane-wave PAW code, at 420 eV, with one mean-value k-point in each supercell. In every functional the cell is held at r²SCAN's lattice, and the host's sites and the distances between them are r²SCAN's. At each charge r²SCAN relaxed many starts in the small cell (sites, bonds made or broken, spins and random moves), and the best of those in the main cell. HSE06 then relaxed the best few at the charges that might be stable, with further starts where a carrier might settle on one atom. PBE0, whose gap is wider, relaxed HSE06's lowest states again. Charged cells have Kumagai and Oba's correction (Phys. Rev. B 89, 195205), by our own code, with the static permittivity. Band edges are the perfect crystal's in the same functional, a hybrid's from a coarse mesh plus r²SCAN's change to a fine one, and they aren't shifted to the measured gap. As a check of the size, r²SCAN's lowest structures were relaxed again in the large cell. There is no spin–orbit coupling, dispersion term or vibrational energy. Each run's spin is collinear and fixed. Open shells with no net spin were tried only on dangling bonds in a covalent crystal, or where some moments had turned over by themselves. Holes on separate anions were mostly tried only with parallel spins, so their net spin is undecided.", "known_error": "Against 60 measured levels of pairs, most of them in Si and none a deep one in an oxide, this method's HSE06 missed by 0.09 eV on average and by at most 0.42, so close levels or spins may be in the wrong order, and 14 of the 60 came out metastable or at or beyond a band's edge. Against 18 measured binding energies HSE06 missed by 0.21 eV on average and by at most 0.74, nearly always binding too strongly. Other functionals' values weren't checked against measurements. Levels in wide-gap oxides and nitrides are probably less sure, since they move with the share of exact exchange. The large cell moved about 95% of r²SCAN's levels and bindings by 0.09 eV or less, though it tends to move a layered host's further. Searching 61 defects again, with three times the random moves, found a lower state in HSE06 for 5 of them, by 0.2 to 0.5 eV, and at 7 of 183 stable charges.", "definitions": "Each charge has the lowest sites, shape and spin that were found for it, so a level may join states on unlike sites. Levels are thermodynamic. Stable charges, structures and unlabelled values are HSE06's. A level at or just beyond an edge is of a localised state, and may lie inside the real gap, above all where HSE06's is too narrow. Another functional's values are for the same charges, from its own valence band, and may lie outside its own gap. They're left out where no such state was obtained in it, or its lowest isn't counted. A state isn't counted if a carrier has over 30% of its weight spread on the far half of the atoms, so shallow, hydrogen-like levels are missing, and such a donor or acceptor shows as charged across the gap. Nor is one in which the host breaks down at an extreme charge, by joining its anions with more holes than the parts bring or by further atoms leaving their sites, though most that have a milder charge's shape do count, as do most pairs with v_O at +2. Such states weren't searched in full. A state's energy is its cell's less the perfect cell's, with its electrons exchanged at the valence band's top and no reservoir for its atoms. Its nearest atoms are in Å from its middle. An atom's moment is the spin in its share of the cell, which can be a neighbour's dangling bond's. A small v is a vacancy.", "notes_with_values_in_HSE06_unless_they_name_another_method": ["At charges of +5 and above the search is much less sure in this polar host. In HSE06, like defects in polar HfO₂ and Hf₀.₅Zr₀.₅O₂ differed there by up to 2 eV.", "Some of these results are doubtful; see the notes after them."], "band_gap_eV": {"HSE06": 5.58, "PBE0": 6.35, "r2SCAN": 4.47}, "stable_charges_in_HSE06": [1, 0, -1], "charge_transition_levels": [{"transition": "(+1/0)", "above_valence_band_eV": {"HSE06": 0.42, "PBE0": 0.8, "r2SCAN": -0.14, "r2SCAN_in_the_large_cell": -0.11}, "below_conduction_band_in_HSE06_eV": 5.16}, {"transition": "(0/-1)", "above_valence_band_eV": {"HSE06": 0.58, "PBE0": 0.96, "r2SCAN": 0.02, "r2SCAN_in_the_large_cell": 0.03}, "below_conduction_band_in_HSE06_eV": 5.0}], "states": [{"method": "HSE06", "charge": 1, "stable_for_fermi_levels_eV": [0.0, 0.42], "net_spin_μB": 2, "structure": "One Y lies on a 7-fold site of Zr, with 8 O at 2.14 to 3.04 Å. Its largest moments, in μB, are 0.80 on O, 0.62 on O and 0.33 on O.", "energy_eV": {"HSE06": 337.348}, "of_which_Kumagai_Oba_correction_eV": 0.049, "nearest_atoms": ["Y 0.00 0.00 0.00", "O 0.76 1.84 -0.78", "O 1.36 -1.03 1.35", "O -1.21 -1.37 -1.33", "O 1.57 -1.04 -1.30", "O -1.35 -1.34 1.33", "O -1.92 1.13 -0.84", "O -0.83 1.19 1.90", "O -3.12 1.68 1.77"]}, {"method": "HSE06", "charge": 0, "stable_for_fermi_levels_eV": [0.42, 0.58], "net_spin_μB": 1, "structure": "One Y lies on a 7-fold site of Zr, with 7 O at 2.15 to 2.38 Å. Its largest moments, in μB, are 0.66 on O and 0.26 on O.", "energy_eV": {"HSE06": 337.771}, "of_which_Kumagai_Oba_correction_eV": 0, "nearest_atoms": ["Y 0.00 0.00 0.00", "O 0.88 1.80 -0.77", "O 1.39 -1.06 1.36", "O -1.16 -1.45 -1.29", "O -1.85 1.05 -0.78", "O 1.61 -1.07 -1.28", "O -1.31 -1.38 1.36", "O -0.77 1.14 1.94", "O -3.10 1.64 1.84"], "next_state_found": {"method": "HSE06", "higher_by_eV": {"HSE06": 0.08}, "net_spin_μB": 1, "structure": "One Y lies on a 7-fold site of Zr, with 7 O at 2.15 to 2.39 Å. Its largest moments, in μB, are 0.80 on O."}}, {"method": "HSE06", "charge": -1, "stable_for_fermi_levels_eV": [0.58, 5.58], "net_spin_μB": 0, "structure": "One Y lies on a 7-fold site of Zr, with 7 O at 2.16 to 2.36 Å.", "energy_eV": {"HSE06": 338.356}, "of_which_Kumagai_Oba_correction_eV": 0.078, "nearest_atoms": ["Y 0.00 0.00 0.00", "O 0.88 1.79 -0.82", "O 1.42 -1.09 1.30", "O -0.64 1.01 1.93", "O -1.86 1.03 -0.82", "O -1.15 -1.46 -1.34", "O -1.32 -1.43 1.30", "O 1.62 -1.09 -1.34"]}, {"method": "HSE06", "charge": -3, "stable_for_fermi_levels_eV": null, "net_spin_μB": 0, "structure": "One Y lies on a 7-fold site of Zr, with 7 O at 2.19 to 2.46 Å. Of the host's other atoms, these have drawn together: Hf–O from 3.28 to 2.36 Å.", "energy_eV": {"HSE06": 349.557}, "of_which_Kumagai_Oba_correction_eV": 0.582}, {"method": "HSE06", "charge": -4, "stable_for_fermi_levels_eV": null, "net_spin_μB": 1, "structure": "One Y lies on a 7-fold site of Zr, with 7 O at 2.19 to 2.47 Å. Of the host's other atoms, these have drawn together: Hf–O from 3.28 to 2.34 Å. Its largest moments, in μB, are 0.42 on Zr.", "energy_eV": {"HSE06": 355.391}, "of_which_Kumagai_Oba_correction_eV": 0.913}, {"method": "HSE06", "charge": -5, "stable_for_fermi_levels_eV": null, "net_spin_μB": 0, "structure": "One Y lies on a 7-fold site of Zr, with 7 O at 2.26 to 2.72 Å. Of the host's other atoms, these have drawn together: Zr–O from 3.45 to 2.68 Å, Hf–O from 3.28 to 2.38 Å and Hf–O from 3.28 to 2.29 Å.", "energy_eV": {"HSE06": 361.227}, "of_which_Kumagai_Oba_correction_eV": 1.501}], "search": {"charges_tried": [-7, -6, -5, -4, -3, -2, -1, 0, 1, 2], "r2SCAN_relaxations_in_the_small_cell": 612, "r2SCAN_relaxations_in_the_main_cell": 42, "HSE06_relaxations": 28}, "host_crystal": {"lattice": "relaxed in r²SCAN", "primitive_cell_Å": ["0.0000 5.0513 0.0000", "-0.0078 0.0000 5.0786", "5.2656 0.0000 -0.0080"], "atoms_Å": ["Hf 0.1747 1.1744 0.0010", "Zr 5.1052 3.8692 2.5347", "Zr 2.4724 1.1821 2.5387", "Hf 2.8075 3.8769 -0.0031", "O 0.6838 2.1651 1.8207", "O 4.5383 2.8609 4.3656", "O 1.9054 2.1904 4.3696", "O 3.3166 2.8862 1.8166", "O 1.2180 4.8622 3.8199", "O 4.0558 0.1906 1.2611", "O 1.4230 4.8608 1.2651", "O 3.8508 0.1891 3.8159"], "static_permittivity_in_r2SCAN_xx_yy_zz": [20.5, 25.8, 24.5], "supercells": {"small": {"atoms": 96, "nearest_image_Å": 10.5}, "main": {"atoms": 144, "nearest_image_Å": 12.5, "matrix": [[-2, 1, -1], [1, -2, -1], [-1, -2, 1]], "k_point": [0.188, 0.187, -0.25]}, "large": {"atoms": 312, "nearest_image_Å": 16}}}, "notes_on_the_results": {"notes_with_values_in_HSE06_unless_they_name_another_method": ["Y_Zr(+1) has a state in which atoms of the host have joined or left their sites to take the further holes, which isn't counted. It would lie under the less positive charges for a Fermi level below 0.84 eV. The state that is given lies 0.67 eV above it.", "Y_Zr(+2) has a state in which atoms of the host have joined or left their sites to take the further holes, which isn't counted. It would lie under the less positive charges for a Fermi level below 0.69 eV.", "In HSE06 the host traps a hole by itself, 0.34 eV from the band's edge, so a further one that a defect holds no more than 0.05 eV deeper isn't counted."]}, "run_times": ["search of many r²SCAN relaxations, four at a time, in the small cell, 10 runs (96 atoms): 997 to 3,209 s each on 16 vCPUs (AMD EPYC).", "r²SCAN relaxation, in the main cell, 43 runs: 81 to 630 s each on 8 vCPUs (AMD EPYC).", "HSE06 band edges, in the primitive cell (12 atoms): 27 s on 32 vCPUs (AMD EPYC).", "r²SCAN band edges, in the primitive cell, 2 runs (12 atoms): 9 to 48 s each on 32 vCPUs (AMD EPYC).", "HSE06 relaxation, in the main cell, 29 runs: 7 to 52 s each on one H100.", "r²SCAN relaxation, in the large cell: 78 s on 32 vCPUs (AMD EPYC).", "r²SCAN relaxation, in the large cell, 6 runs: 6 to 18 s each on one H100.", "PBE0 relaxation, in the main cell, 9 runs: 6 to 18 s each on one H100.", "PBE0 band edges, in the primitive cell (12 atoms): 24 s on 32 vCPUs (AMD EPYC)."]}